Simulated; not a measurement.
{"formula": "GaCr3HfSe8", "space_group": "R3m", "property": "relaxed structure and formation energy", "method": {"name": "r²SCAN", "program": "dft", "known_error": "On compounds other than oxides and halides in our tests, it missed measured formation enthalpies by 0.06 eV per atom and volumes by 1.6% on average. Its competing phases and elements may have used one too. Put on one zero, their energies agreed within 0.13 meV per atom in nine of ten, but about one magnetic run in fifty ended in another state."}, "notes": ["A learned potential took the relaxation's first steps, and DFT finished it. No distortion of lower symmetry was looked for, except any that an order of spins or orbitals brings, so the crystal may be unstable against one.", "The values with spin–orbit coupling rest on a further run, with no atom moved and the spins started along c. All the others leave it out.", "The hull is built from a list of measured and predicted phases of these elements, in the same method. Most of those were relaxed by a learned potential and then loosely by DFT, which in a few left the potential's cell as it was.", "In our tests the cohesive energies of 22 transition metals missed by 0.4 eV per atom on average, and a compound carries its elements' errors in proportion.", "A label such as Se1 counts that element's sites, in the structure's order.", "Our list of phases has no other structure of this formula, so none was compared.", "Its gap is called direct or indirect in the zone of the magnetic cell, which is twice as large as the crystal's primitive cell and folds its bands.", "With spin–orbit coupling a gap in r²SCAN is usually too narrow, so it needn't be nearer the real one than the gap without.", "r²SCAN can choose the wrong magnetic order, or give one to a crystal that really has none."], "caution": "Some of these results are doubtful; see the notes after them.", "values": {"formation_energy_eV_per_atom": -0.978, "energy_above_hull_meV_per_atom": 8, "cohesive_energy_eV_per_atom": 4.05, "band_gap_eV": 0.73, "gap_is_direct": true, "least_direct_gap_eV": 0.73, "density_g_per_cm3": 5.86, "volume_Å3_per_atom": 22.59, "magnetic_order": "antiferromagnetic", "kind_of_order_is_decided_in_this_method": true, "net_moment_μB_per_formula_unit": 0.0, "formation_energy_with_spin_orbit_eV_per_atom": -0.976, "band_gap_with_spin_orbit_eV": 0.59, "dimensions_of_bonding": 3, "is_polar": true, "nearest_neighbours_Å": {"Ga–Se": 2.44, "Cr–Se": 2.48, "Hf–Se": 2.54}, "neighbours": {"Ga": "4 Se at 2.44 Å [GaSe₄ tetrahedron]", "Cr": "6 Se at 2.48 to 2.63 Å and 1 Hf at 3.37 Å [CrSe₆ octahedron, angles 83 to 97°]", "Hf": "6 Se (3 at 2.54 and 3 at 2.80 Å) and 3 Cr at 3.37 Å [HfSe₆ octahedron, uneven bonds, angles 77 to 96°]", "Se1": "3 Cr at 2.48 Å", "Se2": "1 Ga at 2.44 Å and 3 Cr at 2.63 Å", "Se3": "1 Ga at 2.44 Å, 2 Cr at 2.60 Å and 1 Hf at 2.80 Å", "Se4": "2 Cr at 2.52 Å and 1 Hf at 2.54 Å"}, "shortest_distances_of_other_pairs_Å": {"Cr–Cr": 3.55}, "lowest_mixture_of_other_formulas": [{"formula": "Cr2Se3", "space_group": "R-3", "share_of_atoms": 0.385, "formation_energy_eV_per_atom": -0.834, "structure_is_from": "the Materials Project"}, {"formula": "GaCrSe3", "space_group": "Pnma", "share_of_atoms": 0.385, "formation_energy_eV_per_atom": -0.795, "structure_is_from": "the Materials Project"}, {"formula": "HfSe2", "space_group": "P-3m1", "share_of_atoms": 0.231, "formation_energy_eV_per_atom": -1.554, "structure_is_from": "the Materials Project"}], "energy_above_that_mixture_meV_per_atom": 8}, "structure": {"cell": {"a": 7.465, "c": 18.258}, "sites": [["Ga", "3a", 0, 0, 0], ["Cr", "9b", 0.1586, 0.8414, 0.4594], ["Hf", "3a", 0, 0, 0.6058], ["Se", "3a", 0, 0, 0.3826], ["Se", "3a", 0, 0, 0.8662], ["Se", "9b", 0.1557, 0.8443, 0.7123], ["Se", "9b", 0.1647, 0.8353, 0.2012]], "relaxed_in": "r²SCAN", "before_relaxation": {"source": "a guess, made by putting other elements into another crystal's structure, and relaxing or resizing it with learned potentials", "space_group": "R3m", "cell": {"a": 7.492, "c": 18.238}, "sites": [["Ga", "3a", 0, 0, 0], ["Cr", "9b", 0.1581, 0.8419, 0.4599], ["Hf", "3a", 0, 0, 0.6078], ["Se", "3a", 0, 0, 0.3826], ["Se", "3a", 0, 0, 0.8661], ["Se", "9b", 0.1561, 0.8439, 0.7127], ["Se", "9b", 0.1659, 0.8341, 0.2021]]}}, "notes_on_the_results": {"notes": ["Through its 4 Se, Ga shares corners with 9 Cr and 3 Hf. Through its 6 Se, Cr shares edges with 4 Cr and 2 Hf, and corners with 3 Ga. Through its 6 Se, Hf shares edges with 6 Cr, and corners with 3 Ga.", "The formation energy is relative to α-Ga, antiferromagnetic bcc Cr, hcp Hf and trigonal Se.", "The relaxed crystal is itself among the listed phases, one built by analogy with a form of GaCr₃VSe₈.", "Its band edges weren't searched for again with spin–orbit coupling, so its gap with that may be too wide.", "Without a U, the gap in r²SCAN of a compound with moments on an open d shell can be several times too narrow."]}, "run_times": {"relaxation_and_ground_state": ["The learned potential PET-OMat, first guess at the structure, which DFT may not use (13 atoms): 7 s on 4 vCPUs (AMD EPYC).", "r²SCAN single point, 8 runs: from 12 s (13 atoms, 3×3×3 k-mesh, spin-polarised) to 68 s (13 atoms, 128 k-points, spin-polarised) on 4 vCPUs (AMD EPYC), summing to 4.3 min.", "r²SCAN single point, 7 runs (26 atoms, spin-polarised): from 19 s (25 k-points, light settings) to 39 s (32 k-points, light settings) on 16 vCPUs (AMD EPYC), summing to 3.3 min.", "r²SCAN relaxation (13 atoms, 4×4×4 k-mesh, spin-polarised, 7 steps): 27 s on 16 vCPUs (AMD EPYC).", "r²SCAN single point with band energies, 3 runs (26 atoms, spin-polarised): from 19 s (25 k-points, bands at 7 k-points) to 62 s (64 k-points, bands at 39 k-points) on 16 vCPUs (AMD EPYC), summing to 1.8 min.", "r²SCAN+SOC single point with band energies (26 atoms, 25 k-points, bands at 7 k-points): 4.4 min on 16 vCPUs (AMD EPYC).", "Together these used 3.0 vCPU-hours."]}}